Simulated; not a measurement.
{"formula": "La3Fe2Sn4", "space_group": "C2/m", "property": "magnetic ground state among collinear orders", "method": {"name": "r²SCAN", "program": "dft", "known_error": "On metals of V to Ni other than oxides and halides in our tests, it told rightly whether a magnet has a net moment or is an antiferromagnet in 82 of 96, made strong magnets' net moments 14% too large on average, and gave moments to 13 of 22 that have no magnetic order. Its competing phases and elements may have used any of our builds. Put on one zero, their energies agreed within 0.13 meV per atom in nine of ten, but about one magnetic run in fifty ended in another state."}, "notes": ["The moments are spins alone, and a site's is that within a sphere whose radius is about 0.4 of its atom's shortest bond.", "A label such as La2 counts that element's sites, in the structure's order.", "The values with spin–orbit coupling rest on a further run, with no atom moved and the spins started along c. All the others leave it out.", "r²SCAN puts the magnetic metals Cr, Fe and Co too low in energy beside many of their compounds, so one that has been made can seem unstable, most of all where that element is among its competing phases.", "Plain r²SCAN's moments in the antiferromagnetic metals that we tested were about right where the measured ones are large, but 1 to 2 μB too high where those are about 2 μB or less. Plain r²SCAN also gives moments, small or large, to many metals that have no magnetic order."], "caution": "Some of these results are doubtful; see the notes after them.", "values": {"magnetic_order": "antiferromagnetic", "kind_of_order_is_decided_in_this_method": true, "net_moment_μB_per_formula_unit": 0.0, "site_moments_μB": {"La2": [0.05, -0.05], "Fe": [2.85, -2.85]}, "with_spin_orbit": {"sizes_of_spin_moments_μB": {"Fe": 2.85}}, "without_it_on_the_same_k_points": {"sizes_of_spin_moments_μB": {"Fe": 2.85}}, "list_of_orders": [{"order": "the ground state's order (spins opposed in half of the Fe–Fe pairs at 3.27 Å, none at 5.78 Å and none at 7.03 Å)", "energy_meV_per_magnetic_atom": -37}, {"order": "spins opposed in half of the Fe–Fe pairs at 3.27 Å, none at 5.78 Å and all at 7.03 Å", "energy_meV_per_magnetic_atom": -35}, {"order": "spins opposed in half of the Fe–Fe pairs at 3.27 Å, all at 5.78 Å and none at 7.03 Å", "energy_meV_per_magnetic_atom": -23}, {"order": "spins opposed in all of the Fe–Fe pairs at 3.27 Å, none at 5.78 Å and none at 7.03 Å", "energy_meV_per_magnetic_atom": -18.5}, {"order": "parallel spins", "energy_meV_per_magnetic_atom": 0}]}, "structure": {"cell": {"a": 11.977, "b": 4.619, "c": 8.997, "beta": 106.58}, "sites": [["La", "2a", 0, 0, 0], ["La", "4i", 0.374, 0, 0.3117], ["Fe", "4i", 0.3027, 0, 0.6296], ["Sn", "4i", 0.0963, 0, 0.3934], ["Sn", "4i", 0.292, 0, 0.92]], "relaxed_in": "r²SCAN", "starting_structure": "a guess, made by putting other elements into a structure that a learned potential had relaxed, and scaling its cell"}, "ground_state": {"method": "r²SCAN", "program": "dft", "energy_above_hull_meV_per_atom": 128}, "notes_on_the_results": {"notes": ["By their coarse meshes of k-points, the list's energies can be several meV off.", "Started from a learned potential's guess instead, DFT relaxes the crystal into another form, with space group P-1 and 26.49 Å³ per atom, which is 11 meV per atom lower, and which the energy above the hull doesn't count. That form is antiferromagnetic, with moments of up to 2.84 μB within atomic spheres.", "Spins are opposed in half of the Fe–Fe pairs at 3.27 Å and in all at 4.62 Å. The spins form (110) layers 1.7 to 2.6 Å apart, two up and two down.", "This is the lowest state found from 13 collinear starts. The list's distances and energies, per Fe, are from rougher runs with fewer k-points, on the structure relaxed from parallel spins. With the two compared states relaxed and with the full k-points, this state lies 47 meV per Fe below parallel spins. The list leaves out further states, from −18.0 up.", "In its magnetic order, a distortion strains the crystal by up to 0.3%, which is averaged out in the structure that is given."]}}